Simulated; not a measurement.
{"subject": "a clean grain boundary", "material": "HfO2 (monoclinic)", "boundary": "(102) twin boundary", "method": "Plane-wave PAW DFT in our DFT code, at 0 K, without vibrations or spin–orbit coupling. The cell is a periodic bicrystal of 180 atoms, with two equivalent boundaries about 17 Å apart. r²SCAN relaxed its atoms (to 0.01 eV/Å, from a shaken start in place of the program's test for saddles) and its third vector, with the other two held at r²SCAN's bulk lattice. The boundary's energy is the bicrystal's excess over the perfect crystal, on the same k-points in the plane. The work of separation is the energy to part one boundary into two faces in the same repeat, so it has no plastic work and no larger reconstruction. The faces are as the cut leaves them, and may keep part of the boundary. r²SCAN relaxed the faces on a coarser mesh, and their energy is on the bicrystal's. The values in HSE06 and PBEsol are single points on r²SCAN's structures, scaled evenly to each method's own bulk volume. The bicrystal's mesh has 8 k-points (4 in HSE06), a Gaussian smearing of 0.01 eV is extrapolated to none, and the smooth cutoff's middle is 540 eV in r²SCAN, 510 eV in HSE06 and 510 eV in PBEsol. The search for lower electronic states was on for these energies.", "search": "Potentials only proposed the structures. 1,902 trials, many with annealing, varied the grains' slide and the boundary's number of atoms, in one coincidence cell alone, at the crystal's own composition. Most ran on the learned potential NEP89, and the learned potential PET-MAD ranked the best. The first two searches, which were independent, ended on the same energy. No other form came close on the potential, and r²SCAN relaxed this one. The cut is the weakest that the potential found among 76 flat and wavy ones.", "lab_check": "Too few measurements could be compared to pass or fail our energies of oxides' boundaries. The mean error of r²SCAN was 0.83 J/m² for 2 loosely measured polycrystals, MgO and Al₂O₃ (45% of their size). Two or three ordered boundaries stood for each.", "our_tests": "These are of samples from all our crystals. Of 62 boundaries searched again, about three times as long and from other seeds, 4 fell by 3 to 5% in energy and no other by over 1%. In 30, grains 1.7 times as thick changed the energy by 1.3% on average (at most 6.5%), and the excess volume by 0.03 Å (10% of its mean). Relaxing 13 again, with no symmetry and the program's own tolerances and test for saddles, left 12 within 0.5%, while one grain of the other transformed. On six, VASP's r²SCAN was within 3% of our DFT code's in the work of separation, and in the energy within 4%, or 0.003 J/m² for a twin of 0.02.", "doubts": ["Its work of separation is an upper bound, as a larger repeat or a further search may find a weaker cut."], "geometry": {"relation": "The upper grain is the lower one turned by 180° about the boundary's normal.", "disorientation_deg": 180, "lower_grain's_directions": {"x": "[010]", "y": "[-201]"}, "r²SCAN_lattice_constants_A": [5.113, 5.182, 5.295], "r²SCAN_beta_deg": 99.5, "space_group": "P2₁/c", "in_series": ["twins by 180° about the boundary's normal"]}, "boundary_energy_J_m2": {"r²SCAN": 1.01, "HSE06": 1.008, "PBEsol": 1.009}, "work_of_separation_J_m2": {"r²SCAN": 2.18, "HSE06": 1.94, "PBEsol": 1.99}, "agreement": "The methods agree on the sign of the boundary's energy, and span 0% of r²SCAN's value. The methods agree on the sign of the work of separation, and span 11% of r²SCAN's value.", "r²SCAN_plain_faces": {"about": "r²SCAN relaxed the perfect crystal's slab, 14 Å thick or more and in its smallest repeat, at the flat cut on this plane that the potential found weakest. Where the grains' planes differ, it's the mean of their two slabs. Those faces may be polar, and then lie far above the reconstructed ones that a real crystal would have. The work to those faces is the work of that cleaving less the boundary's energy.", "work_of_cleaving_the_perfect_crystal_J_m2": 3.19, "work_of_separation_to_those_faces_J_m2": 2.18}, "r²SCAN_form": {"about": "A bond joins unlike atoms within 2.81 Å, so any between like atoms go uncounted. An atom is disturbed if its nearest shells, of twelve or more atoms, lie, as a root mean square, over a tenth of the shortest bond from their places in either grain. A hole's radius is the distance from its middle to the nearest nucleus. Counts are for one boundary.", "excess_volume_A3_per_A2": 0.29, "repeat_in_coincidence_cells": 1, "repeat's_area_A2": 63.6, "the_boundary's_plane_is": "a glide plane", "disturbed_atoms_per_nm2": 56.6, "net_bonds_missing_per_nm2": 6.3, "bonds_cut_in_separation_per_nm2": 15.7, "shortest_distances_A": {"bicrystal": {"Hf–Hf": 3.15, "Hf–O": 2.02, "O–O": 2.52}, "bulk": {"Hf–Hf": 3.31, "Hf–O": 2.04, "O–O": 2.53}}, "roomiest_hole's_radius_A": {"bicrystal": 2.11, "bulk": 2.03}}, "r²SCAN_sites": {"about": "The 12 most disturbed of the boundary's unlike sites, and then the bulk's. The bulk's charges and moments are each element's mean.", "columns": ["element", "height_over_the_boundary_A", "in_each_repeat", "bonds", "shortest_bond_A", "mean_bond_A", "voronoi_volume_A3", "bader_charge_e"], "rows": [["Hf", 0.0, 2, 6, 2.02, 2.06, 8.9, 2.68], ["Hf", 0.0, 2, 6, 2.02, 2.16, 10.1, 2.76], ["O", 0.76, 4, 3, 2.02, 2.11, 14.2, -1.35], ["O", 2.7, 4, 3, 2.05, 2.09, 12.4, -1.34], ["O", 0.26, 4, 4, 2.12, 2.22, 13.0, -1.41], ["O", 1.89, 4, 4, 2.12, 2.29, 13.6, -1.39], ["O", 1.79, 4, 3, 2.02, 2.07, 13.5, -1.35], ["Hf", 1.85, 4, 7, 2.1, 2.16, 9.4, 2.74], ["Hf", 2.8, 4, 7, 2.04, 2.16, 9.4, 2.7], ["O", 2.89, 4, 3, 2.04, 2.09, 13.0, -1.34], ["O", 3.85, 4, 3, 2.02, 2.08, 13.0, -1.33], ["O", 5.1, 4, 3, 2.02, 2.07, 13.0, -1.33], ["Hf", "bulk", null, 7, 2.04, 2.15, 9.2, 2.73], ["O", "bulk", null, 4, 2.14, 2.2, 12.2, -1.36], ["O", "bulk", null, 3, 2.04, 2.08, 13.2, -1.36]]}, "band_edges_eV": {"about": "The bicrystal's levels are of its sampled k-points alone, which can miss their extremes by tenths of an eV, and a level within about 0.05 eV of an edge can't be told from it. The grains' edges are the perfect crystal's, aligned by the potentials at the atoms in their middles, and where the grains differ, the edge nearer to midgap is taken, and their offset alone narrows the cell's gap. A level beyond its edge, or a gap wider than the crystal's, comes from that sampling or the thin grains, and means only that no level was found in the gap there.", "r²SCAN": {"gap": 4.69, "the_perfect_crystal's_gap": 4.59, "highest_filled_level_over_the_valence_edge": -0.03, "lowest_empty_level_over_the_conduction_edge": 0.09}, "HSE06": {"gap": 5.79, "the_perfect_crystal's_gap": 5.68, "highest_filled_level_over_the_valence_edge": -0.03, "lowest_empty_level_over_the_conduction_edge": 0.09}, "PBEsol": {"gap": 4.12, "the_perfect_crystal's_gap": 3.97, "highest_filled_level_over_the_valence_edge": -0.03, "lowest_empty_level_over_the_conduction_edge": 0.13}}, "r²SCAN_structure": {"about": "The relaxed bicrystal, in Cartesian Å. One boundary lies at z = 16.60, and the other at about -1.", "cell": [[5.182, 0.0, 0.0], [0.0, 12.266, 0.0], [0.0, -4.623, 33.236]], "atoms": ["O 3.53 10.73 0.68", "O 4.24 4.60 0.68", "Hf 2.81 6.13 0.75", "Hf 4.96 0.00 0.75", "O 3.74 1.73 0.79", "O 4.03 7.86 0.79", "O 1.15 1.38 1.60", "O 1.44 7.51 1.60", "Hf 0.26 3.22 1.70", "Hf 2.33 9.35 1.70", "O 0.93 10.84 1.78", "O 1.66 4.71 1.78", "O 4.21 0.03 2.75", "O 3.56 6.16 2.75", "Hf 5.01 7.55 2.92", "Hf 2.76 1.42 2.92", "O 3.85 9.35 3.14", "O 3.93 3.22 3.14", "O 1.31 9.13 3.62", "O 1.28 2.99 3.62", "Hf 0.20 10.93 3.79", "Hf 2.39 4.80 3.79", "O 0.94 6.19 3.99", "O 1.65 0.06 3.99", "O 3.48 1.55 4.97", "O 4.30 7.68 4.97", "Hf 4.95 2.94 5.15", "Hf 2.82 9.07 5.15", "O 3.86 4.78 5.33", "O 3.91 10.91 5.33", "O 1.25 10.59 5.79", "O 1.34 4.46 5.79", "Hf 2.37 0.15 5.99", "Hf 0.23 6.29 5.99", "O 1.70 7.68 6.15", "O 0.89 1.55 6.15", "O 4.28 3.07 7.16", "O 3.50 9.20 7.16", "Hf 2.80 4.46 7.32", "Hf 4.97 10.60 7.32", "O 3.85 0.16 7.53", "O 3.92 6.29 7.53", "O 1.33 -0.16 7.97", "O 1.26 5.97 7.97", "Hf 2.38 7.80 8.18", "Hf 0.21 1.67 8.18", "O 0.91 9.20 8.34", "O 1.68 3.06 8.34", "O 3.48 4.58 9.35", "O 4.29 10.71 9.35", "Hf 2.82 -0.15 9.51", "Hf 4.96 5.98 9.51", "O 3.93 1.67 9.71", "O 3.85 7.81 9.71", "O 1.32 7.48 10.17", "O 1.27 1.35 10.17", "Hf 0.23 9.33 10.35", "Hf 2.36 3.19 10.35", "O 1.71 10.72 10.53", "O 0.89 4.59 10.53", "O 4.24 6.08 11.51", "O 3.53 -0.06 11.51", "Hf 4.98 1.33 11.71", "Hf 2.79 7.46 11.71", "O 3.87 3.14 11.88", "O 3.90 9.27 11.88", "O 1.34 2.91 12.36", "O 1.25 9.05 12.36", "Hf 0.17 4.72 12.58", "Hf 2.42 -1.42 12.58", "O 0.97 -0.03 12.75", "O 1.62 6.10 12.75", "O 4.25 1.42 13.72", "O 3.52 7.56 13.72", "Hf 4.92 9.04 13.80", "Hf 2.85 2.91 13.80", "O 4.03 -1.38 13.90", "O 3.74 4.75 13.90", "O 1.44 -1.73 14.71", "O 1.15 4.40 14.71", "Hf 2.37 6.13 14.75", "Hf 0.22 0.00 14.75", "O 1.65 1.53 14.82", "O 0.94 7.67 14.82", "O 3.81 2.96 15.84", "O 3.96 9.10 15.84", "O 3.85 6.01 16.35", "O 3.92 -0.12 16.35", "Hf 2.59 1.50 16.60", "Hf 0.00 7.64 16.60", "Hf 5.18 4.24 16.60", "Hf 2.59 -1.90 16.60", "O 1.26 -0.12 16.86", "O 1.33 6.01 16.86", "O 1.37 2.96 17.37", "O 1.22 9.09 17.37", "O 4.24 7.67 18.39", "O 3.53 1.54 18.39", "Hf 4.96 0.00 18.46", "Hf 2.81 6.14 18.46", "O 4.03 4.40 18.50", "O 3.74 -1.73 18.50", "O 1.15 -1.38 19.31", "O 1.44 4.75 19.31", "Hf 0.26 9.04 19.41", "Hf 2.33 2.91 19.41", "O 0.94 1.42 19.49", "O 1.66 7.55 19.49", "O 4.21 -0.03 20.46", "O 3.56 6.11 20.46", "Hf 5.01 4.72 20.63", "Hf 2.76 -1.42 20.63", "O 3.93 9.05 20.85", "O 3.84 2.92 20.85", "O 1.31 3.14 21.33", "O 1.28 9.27 21.33", "Hf 2.39 7.46 21.50", "Hf 0.20 1.33 21.50", "O 1.65 -0.06 21.70", "O 0.94 6.07 21.70", "O 3.49 -1.54 22.67", "O 4.29 4.59 22.67", "Hf 4.95 -2.94 22.85", "Hf 2.82 3.19 22.85", "O 3.91 1.36 23.03", "O 3.86 7.49 23.03", "O 1.34 7.80 23.50", "O 1.26 1.67 23.50", "Hf 0.22 5.98 23.71", "Hf 2.37 -0.16 23.71", "O 0.91 -1.56 23.87", "O 1.68 4.57 23.87", "O 4.28 -3.06 24.86", "O 3.50 3.07 24.86", "Hf 4.96 1.67 25.03", "Hf 2.81 7.80 25.03", "O 3.85 -0.16 25.23", "O 3.93 5.98 25.23", "O 1.27 6.29 25.70", "O 1.32 0.15 25.70", "Hf 0.23 -1.68 25.88", "Hf 2.36 4.45 25.88", "O 1.69 -3.08 26.06", "O 0.90 3.05 26.06", "O 3.53 7.71 27.03", "O 4.24 1.57 27.03", "Hf 2.79 0.18 27.24", "Hf 4.98 6.32 27.24", "O 3.87 4.51 27.41", "O 3.90 -1.63 27.41", "O 1.25 -1.41 27.89", "O 1.34 4.73 27.89", "Hf 0.17 2.93 28.11", "Hf 2.42 -3.21 28.11", "O 0.97 7.67 28.28", "O 1.62 1.54 28.28", "O 4.25 6.22 29.24", "O 3.53 0.09 29.24", "Hf 4.92 -1.40 29.33", "Hf 2.85 4.73 29.33", "O 4.04 -3.24 29.43", "O 3.74 2.89 29.43", "O 1.15 3.24 30.24", "O 1.44 -2.89 30.24", "Hf 0.22 7.64 30.28", "Hf 2.37 1.51 30.28", "O 0.94 -0.03 30.35", "O 1.65 6.11 30.35", "O 3.81 4.68 31.37", "O 3.96 -1.45 31.37", "O 3.92 7.77 31.87", "O 3.85 1.64 31.87", "Hf 0.00 3.41 32.13", "Hf 2.59 -2.73 32.13", "Hf 2.59 6.14 32.13", "Hf 5.18 0.01 32.13", "O 1.33 1.63 32.39", "O 1.26 -4.50 32.39", "O 1.37 4.68 32.89", "O 1.22 -1.45 32.89"]}, "run_times": ["search for the boundary's low forms, on the learned potential NEP89 (in LAMMPS) and the learned potential PET-MAD, 2 runs: 1,780 to 1,856 s each on 16 vCPUs (AMD EPYC).", "r²SCAN relaxation of the bulk, in our DFT code (12 atoms): 27 s on 16 vCPUs (AMD EPYC).", "r²SCAN relaxation of one form of the boundary, with single points of it and of the perfect crystal, in our DFT code (180 atoms): 403 s on 16 vCPUs (Intel Xeon 6975P-C).", "r²SCAN single points of the bicrystal and the perfect crystal, in our DFT code (180 atoms): 460 s on 32 vCPUs (Intel Xeon).", "search for the weakest cut, on the learned potential PET-MAD (180 atoms): 284 s on 16 vCPUs (AMD EPYC).", "r²SCAN relaxation and single point of the cleaved cell, in our DFT code (180 atoms): 1,063 s on 32 vCPUs (Intel Xeon).", "HSE06 relaxation of the bulk, in our DFT code (12 atoms): 187 s on 16 vCPUs (AMD EPYC).", "HSE06 single points of the bicrystal and the perfect crystal, in our DFT code (180 atoms): 138 s on one H100.", "HSE06 single point of the cleaved cell, in our DFT code (180 atoms): 127 s on one H100.", "PBEsol relaxation of the bulk, in our DFT code (12 atoms): 27 s on 16 vCPUs (AMD EPYC).", "PBEsol single points of the bicrystal and the perfect crystal, in our DFT code (180 atoms): 434 s on 16 vCPUs (Intel Xeon).", "PBEsol single point of the cleaved cell, in our DFT code (180 atoms): 625 s on 32 vCPUs (Intel Xeon).", "search for the perfect crystal's weakest flat cut, on the learned potential PET-MAD (84 atoms): 263 s on 8 vCPUs (Intel Xeon).", "r²SCAN relaxation and single point of the cleaved cell, in our DFT code (84 atoms): 437 s on 16 vCPUs (Intel Xeon)."]}